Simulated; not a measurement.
{"formula": "AgIn6Ga2", "space_group": "C2/m", "property": "electric field gradients and quadrupole couplings", "method": {"name": "r²SCAN", "program": "dft", "known_error": "In our tests on 74 crystals, 83 quadrupole couplings of various elements lay typically 10% from the measured ones, and within 25% four times in five, though small ones can be far off."}, "notes": ["The gradients are for atoms at rest. Vzz is the tensor's principal value of largest size. A coupling is the size of eQVzz/h, for the isotope's tabulated quadrupole moment Q (Stone, IAEA, INDC(NDS)-0833, 2021). A site's number counts its element's sites in the structure's order.", "Spin–orbit coupling is left out, which can move the gradients at and beside In. In our tests it moved some heavy elements' by next to nothing, and Bi's in Bi₂Se₃ by over half.", "At Ag, In1 and In2, a coarser mesh of k-points may change the gradient by up to a quarter, or by 0.04 × 10²¹ V/m² where it is small."], "structure": {"cell": {"a": 10.167, "b": 6.542, "c": 6.574, "beta": 99.19}, "sites": [["Ag", "2a", 0, 0, 0], ["In", "4i", 0.3257, 0, 0.1244], ["In", "8j", 0.1004, 0.2625, 0.3406], ["Ga", "4i", 0.1607, 0, 0.7088]], "relaxed_in": "r²SCAN", "starting_structure": "a calculated one from the Alexandria database"}, "values": {"sites": {"Ag": {"Vzz_1e21_V_per_m2": -6.24, "asymmetry": 0.12}, "In1": {"Vzz_1e21_V_per_m2": -7.36, "asymmetry": 0.43, "isotope": "115In", "quadrupole_coupling_size_MHz": 137, "highest_NQR_line_MHz": 22.5}, "In2": {"Vzz_1e21_V_per_m2": 3.47, "asymmetry": 0.24, "isotope": "115In", "quadrupole_coupling_size_MHz": 64.7, "highest_NQR_line_MHz": 10.7}, "Ga": {"Vzz_1e21_V_per_m2": -3.91, "asymmetry": 0.44, "Vzz_axis": "at 22° to its shortest bond (to Ag)", "isotope": "69Ga", "quadrupole_coupling_size_MHz": 16.2, "highest_NQR_line_MHz": 8.33}}}, "ground_state": {"method": "r²SCAN", "program": "dft", "energy_above_hull_meV_per_atom": 75, "magnetic_order": "none"}, "notes_on_the_results": {"notes": ["By Löwdin's projections, Ga's p orbital along the axis of Vzz holds 0.76 electrons, and the two across it 0.65 each on average. These counts move charge from anions to cations, so they compare only between sites with like neighbours, and to about 0.03 electron. In our tests an imbalance of under 0.2 electron followed the gradient poorly."]}, "run_times": {"this_property": ["r²SCAN single point with electric field gradients, 2 runs (9 atoms): 23 s (968 k-points) and 34 s (1,960 k-points) on 16 vCPUs (AMD EPYC).", "r²SCAN single point (9 atoms, 448 k-points): 13 s on 16 vCPUs (AMD EPYC).", "Together these used 19 vCPU-minutes."]}}